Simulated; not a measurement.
{"formula": "Ca5SnTe6", "space_group": "C2/m", "property": "Mössbauer parameters", "of": {"nucleus": "119Sn"}, "method": {"name": "r²SCAN+rVV10", "program": "dft", "known_error": "In our tests its isomer shifts missed 27 measured ones by 0.12 mm/s on average, and its splittings were typically a quarter off, and too large for tin(II)."}, "notes": ["The parameters are for atoms at rest. Velocities are for the γ ray of 23.87 keV. The splitting has the sign of eQVzz, for the excited level's tabulated quadrupole moment Q of −132 mb (Stone, IAEA, INDC(NDS)-0833, 2021).", "The isomer shift is against CaSnO₃ or SnO₂, from the density at the nucleus by a straight line that is fitted to the measured shifts of 27 sites. How well it ranks similar crystals hasn't been tested.", "Spin–orbit coupling is left out, which can move the gradients at and beside Sn and Te. In our tests it moved some heavy elements' by next to nothing, and Bi's in Bi₂Se₃ by over half.", "Where the asymmetry is near 1, the signs and Vzz's axis say little.", "The remaining notes are on the crystal's structure and ground state.", "The gap in r²SCAN+rVV10 is typically 20 to 30% too narrow, by our tests."], "values": {"sites": {"Sn": {"isomer_shift_mm_per_s": 3.85, "quadrupole_splitting_mm_per_s": 0.01, "Vzz_1e21_V_per_m2": -0.085, "asymmetry": 0.83, "Vzz_axis": "at 45° to its shortest bond (to Te)"}}}, "structure": {"cell": {"a": 7.788, "b": 13.488, "c": 7.787, "beta": 109.47}, "sites": [["Ca", "2a", 0, 0, 0], ["Ca", "4g", 0, 0.3348, 0], ["Ca", "4h", 0, 0.1671, 0.5], ["Sn", "2d", 0, 0.5, 0.5], ["Te", "4i", 0.2492, 0, 0.7496], ["Te", "8j", 0.2495, 0.1669, 0.2494]], "relaxed_in": "r²SCAN+rVV10", "starting_structure": "a calculated one from the Alexandria database"}, "ground_state": {"method": "r²SCAN+rVV10", "program": "dft", "energy_above_hull_meV_per_atom": 19, "magnetic_order": "none"}, "notes_on_the_results": {"notes": ["By Löwdin's projections, Sn's valence shell holds 1.94 s and 1.79 p electrons, of which the p orbital along the axis of Vzz holds 0.60 electrons, and the two across it 0.60 each on average. These counts move charge from anions to cations, so they compare only between sites with like neighbours, and to about 0.03 electron. In our tests an imbalance of under 0.2 electron followed the gradient poorly. In a few test crystals an s electron was worth about +3.6 mm/s of shift, and a p electron −0.4."]}, "run_times": {"this_property": ["r²SCAN+rVV10 single point with electric field gradients (12 atoms, 5×5×5 k-mesh): 13 s on 16 vCPUs (AMD EPYC).", "r²SCAN+rVV10 single point (12 atoms, 5×5×5 k-mesh): 15 s on 16 vCPUs (AMD EPYC).", "Together these used 7.5 vCPU-minutes."]}}